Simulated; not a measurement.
{"formula": "ScNbRh2Bi2", "space_group": "Pmn2_1", "property": "band gap", "method": {"name": "HSE06, without phonons or spin–orbit coupling, but for the values that name the coupling", "program": "dft"}, "notes": ["HSE06's band edges were sought on its k-mesh, at points where the ground state's bands lie at or near their edges, and where its own levels pointed to a narrower gap. So a place that symmetry doesn't fix is usually taken from those bands, and is only rough.", "The change that spin–orbit coupling makes to the gap is from HSE06 made self-consistent with it.", "Coordinates of k are in the reciprocal axes of the conventional cell."], "structure": {"cell": {"a": 4.485, "b": 8.958, "c": 6.336}, "sites": [["Sc", "2a", 0, 0.1241, 0], ["Nb", "2a", 0, 0.6238, 0.0224], ["Rh", "2a", 0, 0.3874, 0.28], ["Rh", "2a", 0, 0.8593, 0.2446], ["Bi", "2a", 0, 0.12, 0.4971], ["Bi", "2a", 0, 0.6309, 0.5289]], "relaxed_in": "r²SCAN", "starting_structure": "a calculated one from the Open Quantum Materials Database"}, "values": {"band_gap_eV": 0.94, "gap_type": "indirect", "valence_top_at": "Γ", "conduction_bottom_at": "near k = (0.44, 0, 0)", "least_direct_gap_eV": 1.16, "least_direct_gap_at": "Γ", "band_gap_with_spin_orbit_eV": 0.86, "least_direct_gap_with_spin_orbit_eV": 1.15}, "ground_state": {"method": "r²SCAN", "program": "dft", "energy_above_hull_meV_per_atom": 0, "band_gap_eV": 0.61, "band_gap_with_spin_orbit_eV": 0.57, "magnetic_order": "none"}, "notes_on_the_results": {"on_the_method": {"known_error": "In our tests on 13 compounds of Ru, Rh or Os without moments, to which it gave under 2.3 eV, HSE06's gap was always wider than the measured one, by 0.35 eV on average."}}, "run_times": {"this_property": ["HSE06 single point with band energies, 2 runs (12 atoms): 20 s (18 k-points, bands at 1 k-point) and 58 s (72 k-points, bands at 5 k-points) on 16 vCPUs (AMD EPYC).", "HSE06+SOC single point with band energies (12 atoms, 18 k-points, bands at 1 k-point): 91 s on 32 vCPUs (AMD EPYC).", "Together these used 69 vCPU-minutes."]}}